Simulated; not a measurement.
{"formula": "Ag2BiInS4", "space_group": "Pmn2_1", "property": "Bader charges", "method": {"name": "r²SCAN+rVV10, with Bader's analysis of the density", "program": "our DFT code", "known_error": "In our tests on over 100 crystals, our DFT code's and VASP's mean charges of an element differed by 0.01 e in the median, and by about 0.3 e at most, in perchlorates, where our DFT code's match a calculation with all the electrons."}, "notes": ["Sites are numbered by element in the order of the structure's list, and are given only where an element's atoms differ by 0.05 e or more.", "A Bader charge is not an oxidation state: in a salt it's usually smaller, and in an alloy it also counts how the atoms share the space.", "Our own script averages the atoms' charges, and gives any maximum of the density on a bond between two like atoms of a non-metal or metalloid to those atoms.", "The values leave out spin–orbit coupling.", "The remaining notes are on the crystal's structure and ground state.", "r²SCAN+rVV10 puts Cu's and Ag's filled d levels too high, so such a compound's gap is typically 0.6 to 1.1 eV too narrow, and can close.", "With spin–orbit coupling a gap in r²SCAN+rVV10 is usually too narrow, so it needn't be nearer the real one than the gap without."], "structure": {"cell": {"a": 9.318, "b": 6.651, "c": 6.427}, "sites": [["Ag", "4b", 0.2557, 0.1907, 0], ["Bi", "2a", 0, 0.2741, 0.4865], ["In", "2a", 0, 0.6592, 1.0076], ["S", "2a", 0, 0.3036, 0.8916], ["S", "2a", 0, 0.6571, 0.3984], ["S", "4b", 0.2211, 0.8192, 0.8943]], "relaxed_in": "r²SCAN+rVV10", "starting_structure": "a calculated one from the Alexandria database"}, "values": {"mean_charges_e": {"Ag": 0.43, "Bi": 1.32, "In": 1.34, "S": -0.88}, "charges_of_unlike_sites_e": {"S1": -0.86, "S2": -0.85, "S3": -0.9}, "mean_basin_volumes_Å3": {"Ag": 22.2, "Bi": 25.9, "In": 18.6, "S": 27.6}}, "ground_state": {"method": "r²SCAN+rVV10", "program": "our DFT code", "energy_above_hull_meV_per_atom": 76, "magnetic_order": "none"}, "run_times": {"this_property": ["Our DFT code, r²SCAN+rVV10 single point with Bader charges (16 atoms, 96 k-points): 49 s on 4 vCPUs (AMD EPYC)."]}}